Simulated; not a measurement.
{"formula": "MnPdPtGa", "space_group": "I-4m2", "property": "Bader charges", "method": {"name": "r²SCAN, with Bader's analysis of the density", "program": "our DFT code", "known_error": "In our tests on over 100 crystals, our DFT code's and VASP's mean charges of an element differed by 0.01 e in the median, and by about 0.3 e at most, in perchlorates, where our DFT code's match a calculation with all the electrons."}, "notes": ["A Bader charge is not an oxidation state: in a salt it's usually smaller, and in an alloy it also counts how the atoms share the space.", "Our own script averages the atoms' charges, and gives any maximum of the density on a bond between two like atoms of a non-metal or metalloid to those atoms.", "Electrons between the atoms, as in an electride, count as an atom's unless the density has a maximum there.", "The values leave out spin–orbit coupling.", "The remaining notes are on the crystal's structure and ground state.", "r²SCAN can give a metal moments that are too large, or that the real one lacks, and can choose the wrong order."], "caution": "The crystal's structure or ground state is in some doubt; see the notes after the results.", "structure": {"cell": {"a": 4.528, "c": 5.733}, "sites": [["Mn", "2a", 0, 0, 0], ["Pd", "2c", 0, 0.5, 0.25], ["Pt", "2d", 0, 0.5, 0.75], ["Ga", "2b", 0, 0, 0.5]], "relaxed_in": "r²SCAN", "starting_structure": "a calculated one from the Alexandria database"}, "values": {"mean_charges_e": {"Mn": 0.97, "Pd": -0.51, "Pt": -1.09, "Ga": 0.63}, "mean_basin_volumes_Å3": {"Mn": 10.3, "Pd": 16.6, "Pt": 20.1, "Ga": 11.8}}, "ground_state": {"method": "r²SCAN", "program": "our DFT code", "energy_above_hull_meV_per_atom": 54, "magnetic_order": "antiferromagnetic"}, "notes_on_the_results": {"notes": ["The remaining notes are on the crystal's structure and ground state.", "The crystal's relaxation began in space group F-43m with 4 atoms in the primitive cell, and didn't keep that symmetry.", "Against the structure on which the magnetic orders were first compared, the lowest one's relaxation strains the crystal by up to 7.4%."]}, "run_times": {"this_property": ["Our DFT code, r²SCAN single point with Bader charges (16 atoms, 1,024 k-points, spin-polarised): 70 s on 16 vCPUs (AMD EPYC)."]}}